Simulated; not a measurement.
{"material": "amorphous Hf₆₂Al₃₈ oxide", "family": "amorphous high-κ oxides", "design": {"base": "Al", "second": "Hf", "second_percent": 62, "third": null, "third_percent": 0, "fourth": null, "fourth_percent": 0, "nitrogen": 0}, "nominal_atomic_percent": {"Al": 13.52, "Hf": 22.06, "O": 64.41}, "method": "One cell of this glass, which learned potentials quenched from the melt and DFT then relaxed. One cell's values scatter about the glass's. Springs kept the hot anions from pairing. So fast a quench leaves more disorder than a real glass has, and the composition may really crystallise or unmix. VASP then calculated the cells in r²SCAN+rVV10 at one k-point, without spin. A cell counts as relaxed if no force is over 0.15 eV/Å. A learned potential proposes how the ions follow a strain or a field, and directions in which it slides are pinned. That can leave one cell's modulus a fifth too high. The moduli are Voigt's averages, an upper bound. Neighbours are counted within 1.32 times the cation's usual distance to its three nearest anions, and their means are over the cations. The mean bond length averages each kind of bond's median. The formation energy is from the elements' crystals and molecules, whose runs had their own cutoff and k-meshes, with no correction. The electrons' responses are plain r²SCAN's. The spectrum is of independent electrons on a finer mesh, with the empty bands raised by HSE06's shift. Tauc's line is fitted where α is 30,000 to 200,000 per cm, and no gap is given where it ends well below the cells' lowest transitions. The index is at 633 nm, from ε∞ in a finite field, with that spectrum's dispersion.", "check_against_measurements": {"summary": "Against measurements on dense films and bulk glasses of oxides and oxynitrides, this method's mean error, and its root-mean-square error in a change, were: density 1% low and 5% (45 cases); Young's modulus 18% low and 21% (29 cases); index 1% high and 3% (34 cases); dielectric constant κ 3% low and 37% (76 cases); Tauc gap 13% low and 23% (31 cases, and 1 with no value). Over amorphous materials of all sorts, they were 1% high and 2% for 50 bond lengths, and 1% high and 13% for 53 coordination numbers. No formation energy or thermal conductivity was compared.", "properties": {"density": {"bar": "met", "least_change_taken_as_resolved": "12%"}, "Young's modulus": {"bar": "missed, with an error in a change of 21% (23% among films), against a bar of 11% and 64% for predicting no change", "least_change_taken_as_resolved": "26%"}, "refractive index": {"bar": "missed, with an error in a change of 4.1% among films, against a bar of 3.5% and 19% for predicting no change", "least_change_taken_as_resolved": "7%"}, "dielectric constant κ": {"bar": "missed, with an error in a change of 37% (45% among films), against a bar of 15% and 90% for predicting no change", "least_change_taken_as_resolved": "57%"}, "Tauc gap": {"bar": "missed, with an error in a change of 23%, against a bar of 9% and 39% for predicting no change", "least_change_taken_as_resolved": "26%"}, "mean bond length": {"bar": "missed, with an error in a change of 2.7% among films, against a bar of 2% and 22% for predicting no change", "least_change_taken_as_resolved": "4%"}, "mean coordination number": {"bar": "missed, with an error in a change of 13% (15% among films), against a bar of 10% and 69% for predicting no change", "least_change_taken_as_resolved": "17%"}}}, "atoms_in_the_cell": {"Al": 14, "Hf": 22, "O": 65}, "density_g_per_cm3": 7.355, "youngs_modulus_gpa": 149.42, "mean_coordination": 5.611, "mean_bond_length_angstrom": 2.007, "formation_energy_ev_per_atom": -3.539, "static_dielectric_constant": 14.827, "refractive_index": 1.948, "tauc_gap_ev": 5.563, "bulk_modulus_gpa": 130.554, "shear_modulus_gpa": 57.063, "electronic_dielectric_constant": 3.699, "hse06_gap_between_levels_at_gamma_ev": 4.938, "failures": [], "structure_from_the_learned_potential": {"cubic_cell_side_angstrom": 10.659, "positions_angstrom": {"Al": [[4.136, 1.518, 3.575], [2.461, 0.313, 0.896], [3.683, 4.096, 4.406], [3.052, 3.524, 10.508], [9.698, 1.793, 6.825], [9.432, 6.941, 5.028], [8.061, 2.286, 1.241], [6.953, 10.596, 2.762], [5.833, 3.623, 2.192], [5.325, 2.811, 6.767], [0.048, 1.1, 3.892], [6.14, 3.16, 9.749], [9.011, 4.966, 10.653], [8.962, 9.732, 4.79]], "Hf": [[5.791, 6.044, 5.735], [5.453, 6.177, 10.493], [8.215, 5.448, 2.895], [2.687, 9.458, 3.778], [7.666, 8.069, 7.648], [4.097, 0.595, 9.029], [3.278, 8.0, 7.695], [7.997, 0.564, 8.886], [8.324, 4.42, 7.901], [0.296, 7.282, 2.136], [2.373, 1.248, 6.192], [0.597, 10.067, 8.9], [0.406, 3.564, 1.805], [0.016, 4.246, 5.391], [5.129, 7.033, 2.748], [8.015, 8.118, 0.294], [0.796, 5.438, 8.923], [2.269, 6.568, 5.365], [7.63, 2.1, 4.584], [9.817, 10.569, 1.409], [2.713, 7.964, 0.191], [5.666, 10.055, 5.925]], "O": [[10.361, 4.469, 7.42], [2.672, 8.576, 5.793], [5.841, 1.163, 3.269], [9.97, 8.651, 0.893], [4.092, 7.233, 9.417], [8.687, 6.361, 1.05], [6.054, 1.303, 9.294], [8.908, 5.269, 4.771], [8.683, 3.138, 5.977], [2.025, 4.577, 4.956], [6.271, 3.633, 7.961], [4.337, 3.28, 2.941], [4.57, 8.766, 3.452], [3.519, 9.902, 10.478], [2.241, 4.214, 9.154], [7.476, 6.035, 6.932], [4.744, 4.191, 10.267], [3.98, 0.107, 5.038], [9.862, 0.272, 7.784], [6.202, 7.701, 1.105], [0.295, 6.346, 5.51], [4.099, 6.478, 6.651], [0.678, 2.318, 6.36], [3.141, 0.524, 2.523], [1.394, 0.244, 4.701], [7.113, 3.669, 3.483], [6.852, 7.288, 9.355], [10.473, 2.905, 3.868], [1.792, 6.524, 7.485], [6.705, 6.533, 3.975], [8.653, 2.33, 8.257], [9.293, 0.813, 5.256], [10.009, 10.036, 3.383], [7.526, 4.343, 9.88], [2.098, 0.312, 8.05], [7.694, 9.785, 1.422], [0.798, 0.152, 0.008], [9.309, 5.929, 9.099], [3.261, 2.418, 4.869], [6.131, 8.095, 6.285], [1.934, 9.112, 1.732], [6.396, 2.587, 0.873], [2.238, 3.776, 1.368], [9.038, 8.387, 5.985], [4.491, 9.748, 7.663], [8.772, 1.158, 0.086], [1.723, 8.454, 9.035], [3.881, 6.621, 1.188], [6.176, 5.284, 1.721], [8.808, 3.828, 1.537], [7.246, 9.949, 4.393], [7.181, 10.083, 7.388], [4.078, 5.909, 4.136], [0.414, 1.389, 2.098], [1.708, 7.567, 3.613], [8.668, 9.205, 9.278], [8.288, 1.257, 2.685], [10.588, 4.181, 10.532], [3.962, 1.956, 7.462], [6.263, 1.511, 5.944], [10.613, 5.351, 2.648], [3.181, 1.728, 10.497], [5.126, 4.097, 5.589], [1.151, 6.7, 0.313], [9.241, 7.451, 3.368]]}}, "structure_relaxed_by_dft": {"cubic_cell_side_angstrom": 10.646, "positions_angstrom": {"Al": [[4.13, 1.517, 3.581], [2.462, 0.304, 0.895], [3.681, 4.095, 4.402], [3.045, 3.519, 10.495], [9.681, 1.796, 6.812], [9.412, 6.924, 5.03], [8.054, 2.276, 1.236], [6.937, 10.57, 2.747], [5.824, 3.617, 2.189], [5.317, 2.803, 6.757], [0.051, 1.1, 3.883], [6.132, 3.156, 9.738], [9.002, 4.964, 10.644], [8.97, 9.708, 4.772]], "Hf": [[5.778, 6.043, 5.729], [5.45, 6.169, 10.475], [8.201, 5.433, 2.896], [2.68, 9.451, 3.784], [7.66, 8.061, 7.633], [4.089, 0.59, 9.017], [3.266, 8.0, 7.697], [7.986, 0.562, 8.869], [8.306, 4.42, 7.892], [0.289, 7.285, 2.143], [2.368, 1.246, 6.199], [0.564, 10.026, 8.892], [0.404, 3.568, 1.802], [0.014, 4.24, 5.38], [5.127, 7.029, 2.746], [8.019, 8.1, 0.285], [0.793, 5.436, 8.909], [2.265, 6.561, 5.362], [7.625, 2.075, 4.57], [9.818, 10.562, 1.398], [2.712, 7.945, 0.201], [5.658, 10.037, 5.902]], "O": [[10.342, 4.472, 7.41], [2.671, 8.576, 5.785], [5.838, 1.153, 3.276], [9.961, 8.639, 0.881], [4.09, 7.226, 9.407], [8.682, 6.352, 1.06], [6.044, 1.305, 9.283], [8.883, 5.258, 4.773], [8.667, 3.131, 5.969], [2.022, 4.572, 4.939], [6.261, 3.632, 7.953], [4.333, 3.271, 2.94], [4.586, 8.768, 3.473], [3.525, 9.88, 10.469], [2.244, 4.212, 9.135], [7.471, 6.032, 6.918], [4.734, 4.181, 10.258], [3.96, 0.113, 5.041], [9.847, 0.287, 7.768], [6.207, 7.682, 1.101], [0.291, 6.334, 5.496], [4.083, 6.482, 6.642], [0.673, 2.324, 6.344], [3.138, 0.522, 2.525], [1.392, 0.246, 4.698], [7.112, 3.652, 3.472], [6.848, 7.281, 9.341], [10.439, 2.899, 3.856], [1.778, 6.528, 7.471], [6.697, 6.523, 3.969], [8.629, 2.328, 8.242], [9.291, 0.807, 5.243], [10.018, 10.017, 3.367], [7.515, 4.347, 9.87], [2.083, 0.282, 8.04], [7.685, 9.774, 1.403], [0.806, 0.145, 10.644], [9.297, 5.942, 9.101], [3.261, 2.42, 4.878], [6.119, 8.078, 6.265], [1.923, 9.106, 1.733], [6.394, 2.588, 0.87], [2.238, 3.798, 1.367], [9.035, 8.379, 5.982], [4.492, 9.739, 7.655], [8.763, 1.155, 0.076], [1.711, 8.432, 9.043], [3.886, 6.612, 1.191], [6.164, 5.277, 1.723], [8.803, 3.818, 1.53], [7.253, 9.948, 4.389], [7.155, 10.062, 7.383], [4.075, 5.909, 4.135], [0.423, 1.399, 2.088], [1.708, 7.561, 3.608], [8.697, 9.189, 9.243], [8.285, 1.242, 2.675], [10.573, 4.173, 10.51], [3.953, 1.957, 7.466], [6.251, 1.502, 5.942], [10.585, 5.347, 2.659], [3.164, 1.721, 10.484], [5.119, 4.094, 5.586], [1.145, 6.687, 0.326], [9.224, 7.452, 3.374]]}}, "run_times": ["melt and quench on the learned potential PET-MAD-S 1.6 (with VASP's single points, to correct its pressure), 4 runs (101 to 104 atoms): 3,769 to 8,519 s each on 4 vCPUs (AMD EPYC, Intel Xeon).", "r²SCAN+rVV10 relaxation in VASP, 6 runs (101 to 104 atoms): 342 to 562 s each on 16 vCPUs (AMD EPYC, Intel Xeon).", "r²SCAN response to a field in VASP, 4 runs (101 to 104 atoms): 656 to 1,629 s each on 16 vCPUs (AMD EPYC, Intel Xeon).", "r²SCAN+rVV10 force constants in VASP, 4 runs (101 to 104 atoms): 468 to 982 s each on 16 vCPUs (AMD EPYC, Intel Xeon).", "r²SCAN+rVV10 elastic constants in VASP, 6 runs (101 to 104 atoms): 790 to 1,553 s each on 16 vCPUs (AMD EPYC, Intel Xeon).", "HSE06 levels in VASP, 4 runs (101 to 104 atoms): 134 to 232 s each on 16 vCPUs (AMD EPYC, Intel Xeon).", "r²SCAN optical spectrum in VASP, 4 runs (101 to 104 atoms): 490 to 878 s each on 16 vCPUs (AMD EPYC, Intel Xeon).", "melt and quench on the learned potential PET-MAD-S 1.6, 2 runs (104 atoms): 3,423 to 3,674 s each on 4 vCPUs (Intel Xeon)."]}